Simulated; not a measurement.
{"formula": "Sm2SCl4", "space_group": "C2/c", "property": "lattice thermal conductivity", "of": {"temperature_K": 600}, "method": {"name": "the phonons' Boltzmann equation with three-phonon, four-phonon and isotope scattering, and wave-like tunnelling between branches, on forces from r²SCAN", "program": "Our DFT code, phono3py 4.13 and FourPhonon 1.3, with our own scripts for the force constants", "known_error": "In our tests near 300 K, some in PBEsol, crystals that were too anharmonic for this method or had imaginary modes came out at 0.3 to 4 times the measured value."}, "notes": ["An element's sites are numbered in the order in which the structure lists them.", "Wavevectors q are in the reciprocal axes of the conventional cell.", "Our tests of these vibrations against measurement had no crystal with a partly filled 4f shell in the core.", "The remaining notes are on the crystal's structure and ground state.", "Sm is calculated as trivalent, with its 4f electrons held in the core, so their moment and levels are left out. Its PAW file is pslibrary's, regenerated with an added f projector that was set by agreement with VASP.", "Sm's empty 4f level may really lie below the conduction band, and narrow the gap.", "The gap in r²SCAN is usually too narrow, unless a real 4f level lies inside it."], "caution": "Some of these results are doubtful; see the notes after them.", "values": {"conductivity_W_per_m_K": null}, "structure": {"cell": {"a": 15.259, "b": 6.429, "c": 7.032, "beta": 98.06}, "sites": [["Sm", "8f", 0.1073, 0.2072, 0.0778], ["S", "4e", 0, 0.9347, 0.25], ["Cl", "8f", 0.0885, 0.3952, 0.4245], ["Cl", "8f", 0.2202, 0.0804, 0.8198]], "relaxed_in": "r²SCAN", "starting_structure": "a measured one from the Crystallography Open Database"}, "ground_state": {"method": "r²SCAN", "program": "our DFT code", "energy_above_hull_meV_per_atom": 2, "magnetic_order_without_4f_moments": "none"}, "notes_on_the_results": {"notes": ["The conductivity isn't settled, since at 600 K the calculated widths of its phonons are on average 8.3% of their frequencies, and we trust this perturbation theory only up to 8%. The fitted force constants give no imaginary phonon.", "The solution itself came to 0.67 W/(m K), as a mean over directions. That and the figures below may be far off, and count as no values. In our tests, crystals that were too anharmonic mostly came out at 0.4 to 0.9 times their measured conductivities, but CuI at 4 times. The force constants were fitted to the forces in 100 randomly displaced supercells, with Born charges found by perturbation theory in our DFT code with r²SCAN.", "By direction, the solution came to 0.56 W/(m K) along a, 0.61 along b and 0.84 along c, and its principal values are 0.56, 0.61 and 0.85. The lowest lies 6° from a.", "The heat capacity is 1.67 MJ/(m³ K). In displacements as large as classical thermal motion's, the cubic forces are 25% of the harmonic ones. The strongest bonds set that figure, which says little of a loosely held atom. Over all the modes, most of which carry little heat, the phonons' widths are on average 8.3% of their frequencies. Four-phonon collisions make 25% of the scattering of those that carry the heat.", "Half of the heat is carried by phonons below 36 cm⁻¹, and nine tenths below 127, in a spectrum that reaches 324. Half is carried by free paths of over 6.7 nm, in modes that hold 0.64% of the heat capacity. Half is carried by phonons that are faster than 2.2 km/s, and half by those that live longer than 2.6 ps. These medians follow whichever modes still carry the heat, so more scattering can raise them.", "By frequency, in steps of 25 cm⁻¹ from zero, the shares of the heat are 31, 37, 11, 7, 4, 2, 2, 1 and 2%, with 4% above 225. By branch, counted from the lowest at each wavevector, the first 6 carry 22, 29, 24, 2, 1 and 2%, and the other 36 together 21%.", "These are the 8 modes with the largest shares of the heat on this mesh of 486 wavevectors, each with its number of equivalent wavevectors, its frequency, speed and lifetime, and their joint share: branch 3 at q = (0, 0, 1/9), ×2, 24 cm⁻¹, 4.4 km/s, 17 ps, 5.9%; branch 3 at q = (0, 1/9, 0), ×2, 23 cm⁻¹, 3.9 km/s, 12 ps, 3.9%; branch 3 at q = (0, 1/9, 1/9), ×4, 36 cm⁻¹, 4.4 km/s, 5.3 ps, 3.6%; branch 1 at q = (0, 1/9, 1/9), ×4, 15 cm⁻¹, 1.9 km/s, 27 ps, 3.4%; branch 2 at q = (0, 0, 1/9), ×2, 15 cm⁻¹, 2.9 km/s, 16 ps, 2.5%; branch 1 at q = (0, 0, 1/9), ×2, 13 cm⁻¹, 2.5 km/s, 19 ps, 2.2%; branch 2 at q = (0, 1/9, 0), ×2, 17 cm⁻¹, 2.9 km/s, 12 ps, 2.1%; branch 2 at q = (1/3, 1/9, 0), ×4, 23 cm⁻¹, 2.7 km/s, 6.3 ps, 1.9%. The modes nearest Γ also stand for the longer waves that the mesh misses, so their shares, and those of the lowest frequencies, depend on the mesh. The four-phonon rates are sampled at random, so the lifetime and share of a mode that is scattered mostly that way can be far off.", "It would be 22% higher without four-phonon scattering, the same with one isotope of each element, and the same by relaxation times, which treat every collision as resisting the flow. Tunnelling between modes gives 40% of it, or 0.27 W/(m K), which is left out of the shares of the heat above. Our own correction for the longest sound waves, which phono3py's mesh samples poorly, gives 9% of the conductivity. In grains of 100 nm, whose walls scatter every phonon, it is 0.62 W/(m K), or 93% as much. That includes 0.27 W/(m K) of tunnelling, which was calculated again with the walls' scattering added to the modes' widths. Of the heat in those grains, tunnelling aside, half is carried below 39 cm⁻¹ and nine tenths below 142, and the lowest three branches carry 70%. With tunnelling, the conductivity within such a grain is 0.54 W/(m K) along a, 0.55 along b and 0.75 along c. Tunnelling isn't calculated again for the mean values without four-phonon scattering and with one isotope of each element, but is held at 0.27 W/(m K).", "By the fitted force constants, the lowest optical mode at Γ is 57 cm⁻¹, with 84% of its kinetic energy on Sm and 16% on Cl (11% on Cl1); and the lowest mode of the waves that double the cell, at the zone-boundary point q = (1, 0, 0), is 35 cm⁻¹, with 60% of its kinetic energy on Sm and 39% on Cl (30% on Cl2). Under 40 cm⁻¹ the fit can be off by tens of cm⁻¹, and can hide a weak instability. A mode can be low because its atoms are heavy, so these shares needn't show which atom is held most loosely.", "At 600 K its phonons are strongly damped. Heat then also shifts their frequencies, which is left out, and can change the value by a third or more. The 4f levels of Sm, which scatter phonons and hold heat in a real crystal, are left out.", "A separate calculation of its harmonic spectrum, by frozen waves, found no imaginary mode at its own wavevectors."]}, "run_times": {"this_property": ["Drawing of randomly displaced supercells: 2 s on 4 vCPUs (AMD EPYC).", "Our DFT code, r²SCAN single point, 94 runs: from 7 s (56 atoms, 4 k-points) to 18 s (70 atoms, 2×2×2 k-mesh) on 16 vCPUs (AMD EPYC), summing to 17 min.", "Our DFT code, r²SCAN single point, 10 runs: from 14 s to 22 s (both of those: 42 atoms, 4 k-points) on 4 vCPUs (AMD EPYC), summing to 3.0 min.", "Our DFT code, r²SCAN DFPT permittivity and Born charges with their ground state (14 atoms, 30 k-points, 48-point k-mesh for the field's response in a reduced basis, 240-point k-mesh for the sum of the electric susceptibility): 95 s on 16 vCPUs (AMD EPYC).", "phono3py and FourPhonon, phonon Boltzmann transport with three-phonon scattering and randomly sampled four-phonon processes, after a fit of force constants to given forces (14 atoms, 486 three-phonon q-points): 4.8 min on 16 vCPUs (AMD EPYC).", "Together these used 6.5 vCPU-hours."]}}